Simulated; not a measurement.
{"material": "amorphous SiO₂/largely crystalline HfO₂ with an oxide layer of 75% V and 25% Sc", "family": "dipole layers between amorphous silica and largely crystalline hafnia", "design": {"dopant": "V", "codopant": "Sc", "share": 25}, "added_cations_1e14_per_cm2": {"Sc": 1.81, "V": 5.44}, "method": "Learned potentials made this structure. NEP89 quenched the two films, and PET-MAD relaxed them, and then, with every mass set to 25 u, melted the middle of the stack at 5000 K, held it at 3200 K for 4.5 ps, cooled it to 1400 K in 9 ps and then to 100 K, and relaxed it. r²SCAN at 500 eV (PAW, Γ point, dipole correction) then relaxed it for up to 12 steps, towards 0.12 eV/Å. Atoms tagged 0 stayed where the potentials put them, and those tagged 2 moved as one body. The undoped stacks' and crystalline oxides' values were calculated beforehand in the DFT code, with the same PAW files. A threshold shift is the vacuum step of a blank, which is the same stack with a layer of HfO₂, less this stack's.", "check_against_measurements": "This method missed its check: for six elements, differences between mean shifts were 0.32 V off, where 0.25 was allowed and predicting no change gives 0.44. That supports a large change's direction, and not its size. The other quantities are unchecked. Measured with Sc alone, in other stacks: −0.05 V for a whole film of its oxide, with fixed charge taken out (Adachi et al., ECS Transactions 11(4), 157, 2007). No measured shift was compared for V.", "limits": "There is no silicon channel, gate metal or fixed charge, and the layer was put at the interface by hand. The potentials have no explicit long-range electrostatics. PET-MAD's energies favour large dipoles more than r²SCAN's do, so it probably exaggerates differences between layers. The slab's free faces can set its gap. The melt's height is fixed by an assumed volume for each oxide, which the added thickness mostly repeats.", "note": "This is one small glass. Its step scatters from glass to glass by 0.6 to 1.2 V, depending on the layer, so only the mean of many is a prediction. A state's shares are as the DFT code divides it among the atoms, and another division would give other shares.", "zero_of_the_shifts": "The blank only adds HfO₂ to HfO₂, which should shift nothing, yet its vacuum step lies 0.26 ± 0.05 V from that of the stack with no layer, for an unknown cause. So the zero of these shifts is unsure by about that much, and those from the blank were mostly more negative than the measured ones. This layer's mean shift is negative from the blank and positive from the stack with no layer, so the calculation doesn't show which way it moves a threshold.", "threshold_shift_of_all_cells_V": {"mean": -0.127, "standard_error": 0.072, "cells": 121, "mean_from_the_stack_with_no_layer": 0.141}, "r2SCAN": {"vacuum_step_hafnia_less_silica_eV": -2.07, "slab_gap_eV": 2.057, "highest_filled_state_shares": {"Si": 0.02, "O": 0.96, "Hf": 0.01, "V": 0.0, "Sc": 0.01}, "lowest_empty_state_shares": {"Si": 0.0, "O": 0.27, "Hf": 0.04, "V": 0.7, "Sc": 0.0}, "threshold_shift_V": 0.205, "largest_force_left_eV_per_angstrom": 0.121, "dopants": {"Sc": {"effective_coordination_number": 4.93, "oxygen_bond_angstrom": 2.084, "share_of_its_oxygens_on_Si": 0.45, "share_of_its_oxygens_on_Hf": 0.45}, "V": {"effective_coordination_number": 3.73, "oxygen_bond_angstrom": 1.717, "share_of_its_oxygens_on_Si": 0.09, "share_of_its_oxygens_on_Hf": 0.68}}, "Si_O_Si_bridges": 43, "oxygens_on_one_Si": 10, "O_O_bonds": 0}, "structure_from_the_learned_potentials": {"cell_angstrom": [10.5, 10.5, 30.0], "elements": "Si O O O O Si O Si O O O O O O O O Si O O O O Si Si O Si Si Si Si O O O O O O O O O Si O O O Si Si O O O Si O Si Si Si Si O O Si O O O O O O O Si Si O O Si Si O Si O O O O O O O Hf O O O O O O Hf Hf Hf Hf Hf Hf Hf O O Hf Hf Hf Hf Hf Hf Hf Hf Hf Hf O O O O O Hf O O O Hf O O Hf O O O O O O O O O O O O O Hf O O Hf O O O O O Hf O O O O O O O O O O V Sc O O V V O O O O O O O O V V O O O Sc V", "tags": "00000110011001011111111110001000100000011011111001110100100101001111111022111212111212111222212111111221221221112122111222122212221122221112211211111111111111111111111111", "positions_angstrom": [[9.438, 1.567, 7.493], [3.667, 6.087, 7.653], [10.252, 8.343, 5.873], [7.912, 2.169, 7.646], [0.241, 3.894, 8.774], [1.07, 7.629, 11.609], [7.063, 0.855, 14.713], [0.986, 3.529, 7.401], [6.335, 0.138, 7.408], [8.987, 4.85, 13.425], [5.681, 9.414, 10.534], [3.45, 8.221, 9.176], [4.907, 9.695, 5.516], [1.697, 2.206, 10.601], [9.073, 8.654, 8.372], [2.42, 6.711, 11.57], [2.167, 5.105, 11.669], [6.293, 0.771, 12.083], [3.3, 4.042, 11.185], [3.085, 7.896, 14.384], [4.808, 7.691, 12.414], [8.659, 7.807, 12.241], [7.273, 1.34, 13.209], [0.782, 5.033, 10.836], [10.039, 4.869, 9.846], [6.342, 1.71, 7.763], [2.511, 9.424, 8.586], [1.383, 8.343, 6.076], [10.154, 6.939, 12.31], [2.467, 2.821, 7.524], [5.47, 8.047, 7.456], [5.261, 2.635, 6.947], [7.492, 2.885, 12.732], [9.355, 0.16, 6.713], [1.267, 4.969, 6.727], [10.402, 2.577, 6.637], [9.43, 6.233, 9.113], [3.481, 10.419, 5.928], [10.253, 1.352, 8.887], [1.844, 10.343, 9.658], [5.42, 6.866, 9.811], [2.72, 5.62, 6.406], [4.468, 7.25, 13.937], [8.832, 4.226, 10.754], [6.127, 1.498, 9.402], [7.172, 7.229, 11.815], [3.097, 2.4, 11.43], [7.583, 8.795, 6.128], [6.082, 9.27, 6.592], [5.566, 0.579, 10.654], [5.787, 7.836, 11.118], [9.651, 7.801, 9.575], [2.229, 6.995, 5.642], [10.437, 0.406, 11.235], [9.071, 9.065, 6.784], [2.196, 9.582, 5.358], [1.334, 8.912, 12.511], [1.453, 8.596, 7.682], [3.56, 4.339, 5.74], [8.91, 8.545, 10.812], [3.37, 10.364, 7.568], [0.702, 7.888, 10.051], [4.518, 7.212, 8.465], [3.714, 2.834, 6.427], [8.77, 0.616, 13.071], [9.849, 5.093, 16.276], [10.244, 1.122, 12.641], [8.818, 3.7, 12.302], [4.519, 5.596, 14.16], [0.81, 0.995, 10.04], [4.1, 1.283, 10.805], [3.457, 1.497, 5.497], [0.191, 9.817, 22.616], [3.695, 2.043, 22.824], [8.942, 10.03, 20.782], [1.897, 3.487, 21.059], [1.895, 5.974, 20.594], [7.194, 0.571, 24.205], [5.296, 2.534, 18.101], [7.189, 9.817, 22.618], [0.745, 3.411, 15.019], [7.472, 6.338, 16.625], [0.94, 9.25, 18.821], [5.441, 6.978, 24.636], [7.337, 4.583, 20.435], [3.693, 0.569, 24.203], [3.521, 4.504, 20.448], [7.483, 0.857, 20.888], [0.204, 5.254, 14.275], [1.942, 8.408, 23.1], [8.942, 3.161, 23.12], [8.94, 4.535, 24.589], [1.943, 1.721, 24.64], [7.981, 4.4, 16.657], [5.442, 8.408, 23.1], [0.467, 10.228, 20.517], [1.47, 10.48, 17.256], [3.804, 10.365, 20.464], [1.497, 9.1, 14.467], [0.816, 3.742, 17.033], [2.149, 7.605, 19.344], [7.191, 5.827, 24.215], [3.691, 5.828, 24.214], [0.052, 9.813, 15.975], [8.941, 6.976, 24.635], [5.44, 9.782, 24.567], [7.745, 4.005, 18.558], [1.94, 4.535, 24.589], [5.443, 3.16, 23.121], [5.846, 8.121, 17.98], [2.951, 3.671, 18.6], [1.576, 1.933, 16.887], [0.191, 5.827, 24.213], [1.994, 5.336, 16.38], [3.69, 4.568, 22.635], [0.193, 0.571, 24.203], [9.013, 5.579, 20.756], [2.576, 10.447, 15.541], [9.252, 2.608, 16.958], [0.191, 4.569, 22.634], [5.442, 4.536, 24.589], [7.192, 4.569, 22.634], [1.806, 8.633, 21.038], [0.192, 2.046, 22.825], [8.945, 9.78, 24.568], [1.941, 6.977, 24.634], [2.092, 0.785, 20.799], [3.692, 7.291, 22.818], [0.191, 7.29, 22.817], [8.942, 8.406, 23.1], [5.403, 3.786, 20.906], [1.793, 4.912, 13.217], [1.944, 3.16, 23.12], [8.943, 1.72, 24.642], [7.192, 7.29, 22.817], [7.194, 2.045, 22.826], [8.571, 2.759, 20.877], [10.404, 1.075, 18.886], [0.306, 4.823, 20.543], [5.445, 1.72, 24.642], [1.943, 9.782, 24.569], [10.447, 3.705, 18.923], [7.79, 1.278, 18.918], [3.687, 9.816, 22.615], [0.755, 0.652, 13.796], [0.596, 6.455, 18.359], [3.97, 6.335, 19.464], [6.47, 6.34, 19.879], [5.429, 8.496, 20.955], [4.843, 4.463, 15.501], [8.648, 10.026, 14.948], [6.488, 3.904, 15.42], [10.122, 2.724, 12.472], [1.14, 6.76, 16.728], [6.609, 7.781, 16.446], [3.787, 2.979, 15.893], [5.635, 7.79, 15.003], [0.489, 7.22, 15.106], [5.54, 0.76, 20.674], [2.239, 7.969, 17.084], [3.343, 0.787, 18.385], [7.714, 8.991, 16.386], [4.83, 5.36, 16.807], [3.777, 2.373, 17.714], [9.162, 2.241, 18.654], [3.748, 8.817, 19.196], [3.022, 2.164, 13.007], [8.616, 8.552, 13.648], [2.173, 1.919, 14.711], [5.304, 7.517, 19.546]]}, "structure_after_r2SCAN": {"cell_angstrom": [10.5, 10.5, 30.0], "elements": "Si O O O O Si O Si O O O O O O O O Si O O O O Si Si O Si Si Si Si O O O O O O O O O Si O O O Si Si O O O Si O Si Si Si Si O O Si O O O O O O O Si Si O O Si Si O Si O O O O O O O Hf O O O O O O Hf Hf Hf Hf Hf Hf Hf O O Hf Hf Hf Hf Hf Hf Hf Hf Hf Hf O O O O O Hf O O O Hf O O Hf O O O O O O O O O O O O O Hf O O Hf O O O O O Hf O O O O O O O O O O V Sc O O V V O O O O O O O O V V O O O Sc V", "tags": "00000110011001011111111110001000100000011011111001110100100101001111111022111212111212111222212111111221221221112122111222122212221122221112211211111111111111111111111111", "positions_angstrom": [[9.438, 1.567, 7.493], [3.667, 6.087, 7.653], [10.252, 8.343, 5.873], [7.912, 2.169, 7.646], [0.241, 3.894, 8.774], [0.891, 7.706, 11.715], [6.819, 1.032, 14.697], [0.986, 3.529, 7.401], [6.335, 0.138, 7.408], [8.691, 4.976, 13.234], [5.53, 9.492, 10.472], [3.45, 8.221, 9.176], [4.907, 9.695, 5.516], [1.598, 2.154, 10.733], [9.073, 8.654, 8.372], [2.2, 6.738, 11.808], [1.946, 5.126, 11.828], [6.257, 0.73, 12.046], [3.109, 4.109, 11.319], [2.848, 8.225, 14.44], [4.567, 7.919, 12.374], [8.466, 7.906, 12.268], [7.105, 1.441, 13.189], [0.613, 5.052, 10.918], [9.973, 4.849, 9.817], [6.342, 1.71, 7.763], [2.511, 9.424, 8.586], [1.383, 8.343, 6.076], [9.961, 7.02, 12.387], [2.467, 2.821, 7.524], [5.47, 8.047, 7.456], [5.261, 2.635, 6.947], [7.273, 2.957, 12.619], [9.355, 0.16, 6.713], [1.267, 4.969, 6.727], [10.402, 2.577, 6.637], [9.43, 6.233, 9.113], [3.481, 10.419, 5.928], [10.253, 1.352, 8.887], [1.811, 10.324, 9.68], [5.374, 6.896, 9.847], [2.72, 5.62, 6.406], [4.174, 7.549, 13.894], [8.682, 4.213, 10.606], [6.04, 1.536, 9.387], [6.956, 7.368, 11.904], [2.982, 2.46, 11.555], [7.583, 8.795, 6.128], [6.082, 9.27, 6.592], [5.467, 0.649, 10.646], [5.618, 7.95, 11.116], [9.588, 7.792, 9.591], [2.229, 6.995, 5.642], [10.234, 0.44, 11.208], [9.071, 9.065, 6.784], [2.196, 9.582, 5.358], [1.096, 9.037, 12.545], [1.453, 8.596, 7.682], [3.56, 4.339, 5.74], [8.757, 8.514, 10.789], [3.37, 10.364, 7.568], [0.611, 7.91, 10.134], [4.518, 7.212, 8.465], [3.714, 2.834, 6.427], [8.627, 0.754, 13.163], [9.25, 5.481, 16.116], [10.054, 1.227, 12.583], [8.595, 3.77, 12.172], [4.113, 5.895, 14.103], [0.75, 0.957, 10.078], [4.053, 1.419, 10.912], [3.457, 1.497, 5.497], [-0.874, 10.413, 22.609], [2.63, 2.64, 22.817], [7.906, 10.517, 20.805], [0.848, 4.074, 21.057], [0.825, 6.529, 20.514], [6.129, 1.167, 24.198], [4.549, 3.374, 18.341], [6.125, 10.413, 22.61], [0.19, 3.608, 15.104], [6.836, 6.838, 16.994], [-0.032, 9.907, 18.739], [4.377, 7.574, 24.628], [6.288, 5.172, 20.4], [2.628, 1.166, 24.196], [2.46, 5.093, 20.436], [6.48, 1.399, 20.892], [-0.196, 5.445, 14.218], [0.877, 9.004, 23.093], [7.878, 3.758, 23.113], [7.876, 5.132, 24.582], [0.878, 2.317, 24.633], [7.412, 4.94, 16.697], [4.377, 9.004, 23.093], [-0.542, 10.787, 20.479], [1.292, 10.69, 17.308], [2.854, 10.912, 20.456], [1.226, 9.386, 14.484], [0.067, 3.914, 17.095], [1.059, 8.178, 19.293], [6.126, 6.424, 24.208], [2.626, 6.424, 24.207], [-0.242, 10.048, 15.891], [7.876, 7.573, 24.628], [4.376, 10.378, 24.56], [6.923, 4.516, 18.586], [0.875, 5.132, 24.582], [4.378, 3.756, 23.114], [4.901, 8.686, 17.898], [2.035, 4.11, 18.638], [0.896, 2.116, 17.033], [-0.873, 6.423, 24.206], [1.256, 5.607, 16.622], [2.625, 5.164, 22.628], [-0.872, 1.167, 24.196], [7.942, 6.162, 20.738], [2.295, 10.79, 15.587], [8.453, 3.07, 17.039], [-0.874, 5.165, 22.627], [4.377, 5.132, 24.582], [6.128, 5.166, 22.627], [0.757, 9.16, 21.02], [-0.873, 2.642, 22.818], [7.88, 10.376, 24.561], [0.876, 7.573, 24.626], [1.134, 1.302, 20.731], [2.627, 7.888, 22.811], [-0.874, 7.887, 22.81], [7.877, 9.003, 23.093], [4.345, 4.428, 20.919], [1.487, 4.862, 13.353], [0.879, 3.756, 23.113], [7.878, 2.316, 24.635], [6.127, 7.887, 22.81], [6.129, 2.642, 22.819], [7.493, 3.355, 20.892], [9.325, 1.902, 19.345], [-0.754, 5.379, 20.524], [4.38, 2.316, 24.635], [0.878, 10.379, 24.562], [9.544, 4.405, 18.838], [6.779, 1.794, 18.908], [2.622, 10.412, 22.608], [0.636, 0.852, 13.701], [-0.413, 7.142, 18.208], [2.912, 6.955, 19.419], [5.41, 6.953, 19.839], [4.262, 9.105, 20.87], [4.298, 4.864, 15.52], [8.358, 10.151, 15.005], [5.962, 4.356, 15.488], [9.91, 2.822, 12.398], [0.427, 7.078, 16.682], [6.014, 8.253, 16.564], [3.197, 3.414, 15.988], [5.365, 8.056, 14.964], [0.134, 7.442, 14.967], [4.539, 1.377, 20.787], [1.532, 8.32, 17.066], [2.855, 1.359, 18.456], [7.178, 9.401, 16.526], [4.203, 5.859, 16.75], [3.12, 2.972, 17.814], [8.087, 2.854, 18.754], [2.619, 9.491, 18.991], [2.902, 2.281, 13.143], [8.411, 8.694, 13.656], [1.781, 2.23, 14.725], [4.26, 8.102, 19.436]]}, "run_times": ["melt and quench of 2 cells with the learned potential PET-MAD, 64 runs (170 atoms): 3,135 to 6,532 s each on 4 vCPUs (AMD EPYC).", "r²SCAN relaxation, 127 runs (170 atoms): 95 to 1,466 s each on 16 vCPUs (AMD EPYC, Intel Xeon).", "HSE06 single point, 4 runs (170 atoms): 606 to 835 s each on 16 vCPUs (AMD EPYC)."]}